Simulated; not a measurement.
{"formula": "CdTe", "space_group": "P6_422", "property": "band gap under pressure", "method": {"name": "r²SCAN+rVV10, from cells of slightly less and more volume with the shape and atoms relaxed, at 0 K", "program": "dft", "known_error": "In our tests of r²SCAN on nine mostly stiff crystals without moments, the gap's dE/d ln V was on average 1.0 eV from the measured one and its dE/dP 7 meV per GPa, though a soft crystal's error per GPa can be many times that."}, "notes": ["The slopes leave out spin–orbit coupling, which can change them.", "The remaining notes are on the crystal's structure and ground state.", "A real form can lie above another if it is made at high pressure or temperature. DFT can also misrank two forms, as r²SCAN puts rutile above anatase, and hcp Co above bcc.", "Without spin–orbit coupling, a narrow gap in r²SCAN+rVV10 of a compound of Sb, Te, Hg or Tl can be too wide as well as too narrow."], "values": {"gap_slope_with_pressure_meV_per_GPa": 64.4, "gap_slope_with_log_volume_eV": -3.08, "least_direct_gap_slope_with_log_volume_eV": -4.97, "hydrostatic_bulk_modulus_GPa": 47.8}, "measured": ["Measured on CdTe (4-coordinated): bulk modulus 42 GPa.", "Measured on CdTe (zincblende, F-43m): bulk modulus 42.4 GPa.", "Measured on CdTe (zincblende, F-43m): bulk modulus 42.5 GPa (ultrasonic).", "Measured on CdTe (zincblende, F-43m): pressure slope of the gap 80 meV/GPa (direct gap).", "Measured on CdTe (F-43m): pressure slope of the gap 79 meV/GPa (electroreflection)."], "structure": {"cell": {"a": 4.526, "c": 10.426}, "sites": [["Cd", "3c", 0.5, 0, 0], ["Te", "3d", 0.5, 0, 0.5]], "relaxed_in": "r²SCAN+rVV10", "starting_structure": "a calculated one from the Materials Project"}, "ground_state": {"method": "r²SCAN+rVV10", "program": "dft", "energy_above_hull_meV_per_atom": 72, "band_gap_eV": 0.64, "band_gap_with_spin_orbit_eV": 0.55, "magnetic_order": "none"}, "notes_on_the_results": {"notes": ["With 2% less and more volume (steps of 0.02 in ln V), and the shape and atoms relaxed, the pressure changes by +1.00 and −0.91 GPa, which is a bulk modulus of 47.8 GPa. Each 1% of volume changes a by 0.39% and c by 0.21%.", "The r²SCAN+rVV10 gap changes by +62 meV when squeezed and by −61 meV when stretched, so dE/d ln V is −3.08 eV and dE/dP is 64.4 meV per GPa.", "The least direct gap changes by +101 meV when squeezed and by −98 meV when stretched, so its dE/d ln V is −4.97 eV and its dE/dP is 104.0 meV per GPa.", "The remaining notes are on the crystal's structure and ground state.", "The crystal's relaxation began in space group P3_121 with 6 atoms in the primitive cell, and ended within 0.03 Å of the higher symmetry of space group P6_422.", "The crystal lies 72 meV per atom above another structure of this formula, a measured one (COD 9008840) in space group F-43m."]}, "run_times": {"this_property": ["r²SCAN+rVV10 relaxation in a fixed cell, 5 runs (6 atoms, 243 k-points, 1 step): 5 to 11 s each on 16 vCPUs, summing to 32 s.", "r²SCAN+rVV10 single point with band energies, 3 runs (6 atoms, 144 k-points, bands at 34 k-points): 29 to 35 s each on 4 vCPUs (AMD EPYC), summing to 98 s.", "Together these used 15 vCPU-minutes."]}}